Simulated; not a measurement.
{"series": "CH3CH(CH2)NCHCNC(CH2)CH2*, on the clean faces of conductors", "what_changes": "the face", "about": "These values are gathered from the members' own records, and the series may have further members that aren't given here. A pair of members is compared in the methods that have both. The methods disagree on it if two put it in opposite orders, each by more than any stated margin, and it's otherwise too close to tell if one is within that margin. Signs are counted likewise. A percentage is null where the mean size is within the margin. Agreement between methods doesn't show that they're right.", "quantities": [{"quantity": "the energy of 8 CH4(g) + 2 NH3(g) → CH3CH(CH2)NCHCNC(CH2)CH2* + 13.5 H2(g), in eV", "methods_and_checks": ["Plane-wave PAW DFT. rev-vdW-DF2 made the structures and vibrations, from starts that learned potentials proposed, and r²SCAN+rVV10, optB88-vdW and RPBE are single points on those structures. optB88-vdW is close kin to rev-vdW-DF2, so their agreement shows little, and RPBE has no dispersion, so it binds large fragments too weakly. A star marks what is adsorbed. Each fragment is alone in its cell on a clean face, where a film that grows is crowded and rough. Energies are electronic, with no zero-point energy unless they say so. Against 9 binding energies of H, O and small molecules on Ru, Rh and Ir, derived from measurements, the mean absolute error was 0.33 eV (29% of the mean size) in rev-vdW-DF2, 0.49 (43%) in r²SCAN+rVV10, 0.33 (29%) in optB88-vdW and 0.29 (25%) in RPBE. In rev-vdW-DF2, all of them were too strong. RPBE's error is mostly that of NH₃ and two alkanes, which it binds too weakly or not at all. In rev-vdW-DF2, 7 differences between them of over 0.2 eV (0.61 on average) were 25% off, and 100% had the right sign. So rev-vdW-DF2 missed our pass mark (0.2 eV and 25%, with differences under 50% off and 85% right in sign). Trends between faces are barely tested. No measured case had a halogen, a precursor or a large ligand, or was on Mo or a compound."], "members": [{"member": "Ni(111)", "note": "It changes the cell's moment by -3.2 μB in rev-vdW-DF2, but by -1.1 in r²SCAN+rVV10, so their magnetic states may differ.", "rev-vdW-DF2": 8.01, "r²SCAN+rVV10": 8.81, "optB88-vdW": 8.03, "RPBE": 12.15}, {"member": "δ-Ni₂Si(100)", "rev-vdW-DF2": 8.4, "r²SCAN+rVV10": 9.39, "optB88-vdW": 8.38, "RPBE": 11.9}], "agreement": {"margin": 0.05, "all methods but RPBE": {"on_each_member's_sign": {"agree": 2, "disagree": 0}, "on_each_pair's_order": {"agree": 1, "disagree": 0}}, "all methods": {"on_each_member's_sign": {"agree": 2, "disagree": 0}, "on_each_pair's_order": {"agree": 0, "disagree": 1}}, "r²SCAN+rVV10 against rev-vdW-DF2": {"on_each_member's_sign": {"agree": 2, "disagree": 0}, "on_each_pair's_order": {"agree": 1, "disagree": 0}, "mean_difference": 0.895, "mean_absolute_difference_as_percent_of_the_mean_size": 10.9, "mean_absolute_difference_in_changes_between_members_as_percent_of_their_mean_size": 48.7}, "optB88-vdW against rev-vdW-DF2": {"on_each_member's_sign": {"agree": 2, "disagree": 0}, "on_each_pair's_order": {"agree": 1, "disagree": 0}, "mean_difference": 0.0, "mean_absolute_difference_as_percent_of_the_mean_size": 0.2, "mean_absolute_difference_in_changes_between_members_as_percent_of_their_mean_size": 10.3}, "RPBE against rev-vdW-DF2": {"on_each_member's_sign": {"agree": 2, "disagree": 0}, "on_each_pair's_order": {"agree": 0, "disagree": 1}, "mean_difference": 3.82, "mean_absolute_difference_as_percent_of_the_mean_size": 46.6, "mean_absolute_difference_in_changes_between_members_as_percent_of_their_mean_size": 164.1}}}]}